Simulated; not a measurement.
{"property": "hyperfine couplings of a paramagnetic defect, as ESR and ENDOR would see them", "host": "anatase TiO₂", "formula": "TiO2", "defect": "Mg on a site of Ti next to N on a site of O", "symbol": "Mg_Ti–N_O", "charge": 0, "spin_S": "1/2", "method": "Every coupling is calculated by DFT, and not measured, in the plane-wave PAW program VASP 6.6.1 (a patched build), with the tensors as in Szász, Hornos, Marsman and Gali (Phys. Rev. B 88, 075202). Each is under its method's name: the screened hybrid HSE06; DD-PBE0, an unscreened hybrid with a share of 1/ε∞ = 0.166 of exact exchange (with ε∞ from r²SCAN in our DFT code); the meta-GGA r²SCAN; or the GGA PBEsol. With less exact exchange a trapped carrier tends to spread further. The cell has 162 sites, on r²SCAN's lattice from our DFT code, with the Γ point alone, a cutoff of 405 eV and the PAW files Mg_pv, N, O and Ti_sv. The starting structure and the spin came from an earlier search over sites, shapes and spins, in r²SCAN and HSE06 in our DFT code. HSE06 relaxed it at that spin, aiming at forces under 0.05 eV/Å. Each method was then made self-consistent at that one structure and spin, from HSE06's orbitals. The contact term includes VASP's perturbative term for the core's polarisation at N, O and Ti, which VASP finds with a GGA's potential in every method. It leaves out the frozen core's polarisation at Mg. The calculation is scalar-relativistic, with no spin–orbit coupling, and so has no g shift and no orbital term. It has no vibrations either. Nuclear spins, moments and abundances are from EasySpin's table, after Stone (IAEA INDC(NDS)-0658 and 0650).", "lab_check": "For nuclei other than transition-metal guests' own, the method passed its check against 73 measured couplings of 45 centres: HSE06's median error in a coupling's size was 7%, with 65 within 30%. DD-PBE0's was 7%, r²SCAN's 10% and PBEsol's 19%. HSE06's median error in 16 measured quadrupole couplings' sizes was 8%, and 58 of 71 centres had the point group of their source's model. Signs weren't checked, and many of the measured values were read from abstracts or from others' tables. Another 8 measured centres have no finished calculation.", "known_error": "In tests in HSE06 on a few centres, the largest coupling of the atom with the most spin changed by up to 7% in a cell twice as large (5 centres, in SiC, AlN, Si₃N₄ and HfO₂), by up to 3% with a higher cutoff and finer grids (9 centres), and by under 1% when relaxed further (10). In the first two of those tests, weaker couplings changed by up to 11% and 6%. All of those were at the Γ point. For five more centres in smaller cells of InGaZnO₄, In₂O₃ and ZnO, three of them at a mean-value point, the higher cutoff and finer grids changed none by over 4%. In narrower gaps the spin reaches further, and the errors are larger: for Se⁺ in Si, in PBEsol, 512 sites on a mesh changed the nearest Si's coupling by about 20%, and a weaker one by over a factor of two. Each PAW file was tested on a few small radicals or free ions, against all-electron X2C in PySCF in the same functional, with the coupling's operator by our own code. Each isotope below has VASP's error in a for the worst test with s-like spin, and for the worst with pure p or d spin, whose a comes from polarisation alone, where there was such a test. Those errors are percentages of the all-electron HSE06 value, and a positive one lies on the side away from zero. With p or d spin, much of r²SCAN's and PBEsol's difference from HSE06 in a is this error in the core's treatment, so b and the atoms' spins compare the functionals more fairly. The field gradients weren't tested in that way. Quadrupole couplings of B, Zn, Ga, Ge and In may be somewhat off. Searching 61 defects again, with three times the random moves, found a lower state at 7 of their 183 stable charges (4%).", "definitions": "Couplings are for H = S·A·I, with the state's whole spin S, and include the sign of the isotope's magnetic moment. The isotropic part a is the contact term. The axial part b is half of the dipolar principal value of largest size, so an axial tensor has a + 2b along its axis and a − b across it. At g = 2, 28.0 MHz splits a line by 1 mT. Vzz is the electric field gradient's principal value of largest size, and η is |Vxx − Vyy|/|Vzz|. In the methods other than HSE06, b and Vzz are from the principal values whose axes lie nearest to HSE06's. An atom's spin is the net spin, in electrons, of all the space that is nearer to it than to any other atom, so a vacancy's is shared among its neighbours. The parts by angular momentum are those within its PAW sphere, which misses much of a diffuse orbital and can take in some of a neighbour's. Places are in Å from the defect's middle. They and the axes are in the Cartesian frame of the primitive cell below. A small v is a vacancy.", "structure_in_HSE06": {"in_words": "One Mg lies on a 6-fold site of Ti, with 5 O at 1.95 to 2.09 Å. One N lies 0.68 Å from a 3-fold site of O, with 1 O at 1.36 Å and 2 Ti at 1.95 to 2.02 Å. Those two atoms are 2.71 Å apart. Of the host's other atoms, these have drawn apart: Ti–O from 1.93 to 2.60 Å.", "atoms_as_element_x_y_z_spin": ["Mg 0.00 1.29 0.41 0.00", "N 0.00 -1.29 -0.41 0.68", "O 0.00 -2.28 -1.35 0.29", "Ti 0.00 -2.91 0.66 -0.02", "O 0.00 3.18 -0.07 0.00", "O 1.93 1.08 0.86 0.00", "O -1.93 1.08 0.86 0.00", "Ti -0.01 -0.42 -2.24 0.00", "O 0.00 1.24 -1.63 0.00", "O 0.00 1.15 2.49 0.00", "O 1.89 -2.70 0.88 0.02", "O -1.89 -2.70 0.89 0.02"]}, "spin_on_all_atoms_by_element": {"HSE06": {"Mg": 0.0, "N": 0.68, "O": 0.35, "Ti": -0.02}, "DD-PBE0": {"Mg": 0.0, "N": 0.66, "O": 0.36, "Ti": -0.01}, "r²SCAN": {"Mg": 0.0, "N": 0.66, "O": 0.35, "Ti": -0.02}, "PBEsol": {"Mg": 0.0, "N": 0.6, "O": 0.39, "Ti": 0.01}}, "isotopes": {"¹⁴N": {"I": "1", "γ/2π_MHz/T": 3.078, "Q_barn": 0.02044, "natural_abundance_percent": 99.632, "tests_on_radicals": {"with s-like spin": {"all_electron_a_in_HSE06_MHz": 127, "VASP's_error_percent": {"HSE06": 2, "r²SCAN": 13, "PBEsol": 5}}, "with pure p spin": {"all_electron_a_in_HSE06_MHz": 26.2, "VASP's_error_percent": {"HSE06": 6, "r²SCAN": 67, "PBEsol": 22}}, "VASP's_error_in_b_in_HSE06_percent": 3}}, "²⁵Mg": {"I": "5/2", "γ/2π_MHz/T": -2.608, "Q_barn": 0.199, "natural_abundance_percent": 10.0, "tests_on_radicals": {"with s-like spin": {"all_electron_a_in_HSE06_MHz": -177, "VASP's_error_percent": {"HSE06": 0, "r²SCAN": -6, "PBEsol": 0}}, "VASP's_error_in_b_in_HSE06_percent": 1}}, "¹⁷O": {"I": "5/2", "γ/2π_MHz/T": -5.774, "Q_barn": -0.0256, "natural_abundance_percent": 0.038, "tests_on_radicals": {"with s-like spin": {"all_electron_a_in_HSE06_MHz": -275, "VASP's_error_percent": {"HSE06": 3, "r²SCAN": 15, "PBEsol": 6}}, "with pure p spin": {"all_electron_a_in_HSE06_MHz": -58.8, "VASP's_error_percent": {"HSE06": 5, "r²SCAN": 69, "PBEsol": 19}}, "VASP's_error_in_b_in_HSE06_percent": 2}}, "⁴⁷Ti": {"I": "5/2", "γ/2π_MHz/T": -2.404, "Q_barn": 0.302, "natural_abundance_percent": 7.44, "tests_on_radicals": {"with pure d spin": {"all_electron_a_in_HSE06_MHz": 54.8, "VASP's_error_percent": {"HSE06": 21, "r²SCAN": -7}}, "with s-like spin": {"all_electron_a_in_HSE06_MHz": -40.1, "VASP's_error_percent": {"HSE06": -18, "r²SCAN": 28, "PBEsol": -20}}, "VASP's_error_in_b_in_HSE06_percent": 6}}}, "about_the_shells": "No symmetry was imposed on the runs. The approximate point group has those of the crystal's operations that keep the nearby atoms within 0.07 Å (0.2 Å in a flexible network, if its bonds match), and the main spins and their couplings within 15%, in HSE06 or on a mesh if one was run. Spins and tensors are averaged over it, since the supercell and its k-point often have less symmetry than the defect. Where they split like nuclei by more than that, the group found is too low. A shell is the nuclei of one element that lie about as far from the defect's middle and whose principal values match within about 5% of the largest, by symmetry or by chance. Its values are their mean, and its place, neighbours and axis are those of one of them. Only the defect's own atoms, those with the most spin and the most strongly coupled are given, and none that lies nearly as close to the defect's image in the next cell. The values are for one frozen structure, whose spin can be gathered on fewer atoms than ESR finds. A real centre that hops or tunnels between like distortions shows their average, and one on another of the host's sites may differ.", "approximate_point_group": "Cs", "shells": [{"nucleus": "¹⁴N", "count": 1, "role": "the defect's own and the one with the most spin in HSE06", "place_Å": "0.00 -1.29 -0.41", "neighbours": "1 O at 1.36 Å and 2 Ti at 1.95 to 2.02 Å", "spin_on_each_atom": {"HSE06": 0.676, "DD-PBE0": 0.655, "r²SCAN": 0.664, "PBEsol": 0.598}, "spin_in_its_sphere_in_HSE06": {"s": 0.017, "p": 0.457}, "isotropic_a_MHz": {"HSE06": 25.9, "DD-PBE0": 21.3, "r²SCAN": 44.8, "PBEsol": 13.7}, "core's_part_of_a_in_HSE06_MHz": -36.2, "axial_b_MHz": {"HSE06": 35.6, "DD-PBE0": 34.6, "r²SCAN": 35.8, "PBEsol": 30.9}, "principal_values_in_HSE06_MHz": [97.1, -11.6, -7.76], "axis_of_b_in_HSE06": "1.00 0.00 0.00", "quadrupole_coupling_eQVzz/h_MHz": {"HSE06": -4.83, "DD-PBE0": -4.78, "r²SCAN": -4.92, "PBEsol": -4.65}, "η_in_HSE06": 0.96}, {"nucleus": "²⁵Mg", "count": 1, "role": "the defect's own", "place_Å": "0.00 1.29 0.41", "from_the_nearest_atom_with_the_most_spin_Å": 2.71, "neighbours": "5 O at 1.95 to 2.09 Å", "spin_on_each_atom": {"HSE06": -0.001, "DD-PBE0": -0.001, "r²SCAN": -0.001, "PBEsol": 0.0}, "isotropic_a_MHz": {"HSE06": 0.11, "DD-PBE0": 0.11, "r²SCAN": 0.01, "PBEsol": 0.1}, "axial_b_MHz": {"HSE06": -0.16, "DD-PBE0": -0.15, "r²SCAN": -0.14, "PBEsol": -0.15}, "principal_values_in_HSE06_MHz": [0.28, 0.25, -0.2], "axis_of_b_in_HSE06": "0.00 0.93 0.36", "quadrupole_coupling_eQVzz/h_MHz": {"HSE06": 10.5, "DD-PBE0": 10.4, "r²SCAN": 10.3, "PBEsol": 9.79}, "η_in_HSE06": 0.38}, {"nucleus": "¹⁷O", "count": 1, "place_Å": "0.00 -2.28 -1.35", "from_the_nearest_atom_with_the_most_spin_Å": 1.36, "neighbours": "1 N at 1.36 Å and 3 Ti at 2.06 to 2.60 Å", "spin_on_each_atom": {"HSE06": 0.292, "DD-PBE0": 0.297, "r²SCAN": 0.29, "PBEsol": 0.307}, "spin_in_its_sphere_in_HSE06": {"s": 0.006, "p": 0.243}, "isotropic_a_MHz": {"HSE06": -33.1, "DD-PBE0": -26.6, "r²SCAN": -46.3, "PBEsol": -14.4}, "core's_part_of_a_in_HSE06_MHz": 44.5, "axial_b_MHz": {"HSE06": -53.0, "DD-PBE0": -53.3, "r²SCAN": -51.8, "PBEsol": -52.8}, "principal_values_in_HSE06_MHz": [-139, 22.6, 17.2], "axis_of_b_in_HSE06": "1.00 0.00 0.00", "quadrupole_coupling_eQVzz/h_MHz": {"HSE06": -10.1, "DD-PBE0": -9.92, "r²SCAN": -10.2, "PBEsol": -9.34}, "η_in_HSE06": 0.03}, {"nucleus": "¹⁷O", "count": 2, "place_Å": "1.89 -2.70 0.88", "from_the_nearest_atom_with_the_most_spin_Å": 2.69, "neighbours": "3 Ti at 1.91 to 1.99 Å", "spin_on_each_atom": {"HSE06": 0.016, "DD-PBE0": 0.017, "r²SCAN": 0.017, "PBEsol": 0.019}, "spin_in_its_sphere_in_HSE06": {"s": 0.001, "p": 0.013}, "isotropic_a_MHz": {"HSE06": -4.85, "DD-PBE0": -4.61, "r²SCAN": -5.86, "PBEsol": -4.22}, "core's_part_of_a_in_HSE06_MHz": 2.09, "axial_b_MHz": {"HSE06": -2.8, "DD-PBE0": -2.86, "r²SCAN": -3.07, "PBEsol": -3.06}, "principal_values_in_HSE06_MHz": [-10.4, -2.33, -1.77], "axis_of_b_in_HSE06": "-0.45 0.85 -0.28", "quadrupole_coupling_eQVzz/h_MHz": {"HSE06": -1.06, "DD-PBE0": -0.95, "r²SCAN": -0.8, "PBEsol": -0.68}, "η_in_HSE06": 0.82}, {"nucleus": "⁴⁷Ti", "count": 1, "place_Å": "0.00 -2.91 0.66", "from_the_nearest_atom_with_the_most_spin_Å": 1.95, "neighbours": "5 O at 1.85 to 2.11 Å and 1 N at 1.95 Å", "spin_on_each_atom": {"HSE06": -0.023, "DD-PBE0": -0.02, "r²SCAN": -0.023, "PBEsol": -0.011}, "spin_in_its_sphere_in_HSE06": {"s": -0.002, "p": -0.002, "d": -0.024}, "isotropic_a_MHz": {"HSE06": 3.95, "DD-PBE0": 3.71, "r²SCAN": 5.67, "PBEsol": 3.58}, "core's_part_of_a_in_HSE06_MHz": -1.39, "axial_b_MHz": {"HSE06": 0.26, "DD-PBE0": 0.26, "r²SCAN": 0.25, "PBEsol": 0.28}, "principal_values_in_HSE06_MHz": [4.48, 3.76, 3.61], "axis_of_b_in_HSE06": "0.00 0.74 0.67", "quadrupole_coupling_eQVzz/h_MHz": {"HSE06": 27.5, "DD-PBE0": 26.9, "r²SCAN": 26.5, "PBEsol": 25.8}, "η_in_HSE06": 0.15}, {"nucleus": "⁴⁷Ti", "count": 1, "place_Å": "-0.01 -0.42 -2.24", "from_the_nearest_atom_with_the_most_spin_Å": 2.02, "neighbours": "5 O at 1.77 to 2.06 Å and 1 N at 2.02 Å", "spin_on_each_atom": {"HSE06": 0.001, "DD-PBE0": 0.004, "r²SCAN": 0.002, "PBEsol": 0.015}, "spin_in_its_sphere_in_HSE06": {"s": -0.001, "p": -0.002, "d": -0.001}, "isotropic_a_MHz": {"HSE06": 3.43, "DD-PBE0": 3.37, "r²SCAN": 4.69, "PBEsol": 3.55}, "core's_part_of_a_in_HSE06_MHz": -0.09, "axial_b_MHz": {"HSE06": 0.38, "DD-PBE0": 0.41, "r²SCAN": 0.41, "PBEsol": 0.53}, "principal_values_in_HSE06_MHz": [4.2, 3.07, 3.02], "axis_of_b_in_HSE06": "0.00 0.86 0.51", "quadrupole_coupling_eQVzz/h_MHz": {"HSE06": 38.1, "DD-PBE0": 37.9, "r²SCAN": 36.8, "PBEsol": 37.7}, "η_in_HSE06": 0.91}, {"nucleus": "⁴⁷Ti", "count": 2, "place_Å": "1.94 -0.77 -4.43", "from_the_nearest_atom_with_the_most_spin_Å": 4.5, "neighbours": "6 O at 1.90 to 1.97 Å", "spin_on_each_atom": {"HSE06": 0.0, "DD-PBE0": 0.0, "r²SCAN": 0.0, "PBEsol": 0.001}, "isotropic_a_MHz": {"HSE06": -0.48, "DD-PBE0": -0.55, "r²SCAN": -0.67, "PBEsol": -0.76}, "core's_part_of_a_in_HSE06_MHz": 0.0, "axial_b_MHz": {"HSE06": -0.1, "DD-PBE0": -0.1, "r²SCAN": -0.11, "PBEsol": -0.13}, "principal_values_in_HSE06_MHz": [-0.68, -0.39, -0.37], "axis_of_b_in_HSE06": "-0.38 -0.18 0.91", "quadrupole_coupling_eQVzz/h_MHz": {"HSE06": 11.7, "DD-PBE0": 11.8, "r²SCAN": 11.7, "PBEsol": 11.9}, "η_in_HSE06": 0.64}], "agreement_between_methods": {"about": "Each is against HSE06. The overlap is 1 − Σ|s − s′|/Σ(|s| + |s′|) over all atoms, and is 1 where their spins are the same. The counts and the mean are over the shells above that have a principal value of 5 MHz or more in HSE06, and the mean is of the changes' sizes, in the principal value whose axis lies nearest to that of HSE06's largest.", "DD-PBE0": {"overlap_of_the_atoms'_spins": 0.98, "shells_with_the_same_sign_of_a": "3 of 3", "same_strongest_shell": true, "mean_change_in_the_largest_principal_value_percent": 4}, "r²SCAN": {"overlap_of_the_atoms'_spins": 0.99, "shells_with_the_same_sign_of_a": "3 of 3", "same_strongest_shell": true, "mean_change_in_the_largest_principal_value_percent": 14}, "PBEsol": {"overlap_of_the_atoms'_spins": 0.92, "shells_with_the_same_sign_of_a": "3 of 3", "same_strongest_shell": true, "mean_change_in_the_largest_principal_value_percent": 12}}, "host_crystal": {"space_group": "I4_1/amd", "primitive_cell_Å": ["-3.7775 0.0000 0.0000", "0.0000 -3.7775 0.0000", "1.8888 1.8888 4.7904"], "supercell_matrix": [[2, -1, 2], [1, -2, -2], [4, 1, 1]], "nearest_image_Å": 12.8}, "run_times": ["a rough start in PBEsol or PBEsol+U, an HSE06 relaxation, and the couplings in HSE06 and then in the three other methods, in VASP (162 atoms): 9,488 s on 16 vCPUs (Intel Xeon)."]}